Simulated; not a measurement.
{"series": "AlN with n Mg on cation sites and n Hf on cation sites, in a cell of 48 formula units, with the dopants confined to every second basal plane, stress-free", "what_changes": "the number n", "about": "These values are gathered from the members' own records, and the series may have further members that aren't given here. A pair of members is compared in the methods that have both. The methods disagree on it if two put it in opposite orders, each by more than any stated margin, and it's otherwise too close to tell if one is within that margin. Signs are counted likewise. A percentage is null where the mean size is within the margin. Agreement between methods doesn't show that they're right.", "quantities": [{"quantity": "the rock salt phase's energy over the wurtzite phase's, in meV per formula unit", "methods_and_checks": ["DFT, from structures that the learned potential PET-MAD proposed. Each semilocal functional has its own relaxations, and any other method is a single point on those of r²SCAN+rVV10. Rock salt's cations are always quasi-random. The nearest checks against measurements follow, for r²SCAN+rVV10. The dopant's share past which rock salt is lower than wurtzite, against where it first appears in films: 33% off on 4 values (mark 25%). This missed our marks. It's 49% against 35 to 40% in AlScN, 37% against 58% in ZnMgO, and 19% against 30% in AlCrN."], "members": [{"member": "n = 0 (Al48N48)", "r²SCAN+rVV10": 300.9, "r²SCAN": 342.2, "PBEsol": 208.7, "LDA": 194.0, "HSE06": 290.4, "RPA@r²SCAN": 313.4}, {"member": "n = 6 (Al36Mg6Hf6N48)", "r²SCAN+rVV10": 139.0, "r²SCAN": 183.2, "PBEsol": 63.9, "LDA": 47.0, "HSE06": 139.3}, {"member": "n = 12 (Al24Mg12Hf12N48)", "r²SCAN+rVV10": -106.2, "r²SCAN": -59.3, "PBEsol": -152.6, "LDA": -174.6, "HSE06": -97.7}], "agreement": {"margin": 2.0, "all methods": {"on_each_member's_sign": {"agree": 3, "disagree": 0}, "on_each_pair's_order": {"agree": 3, "disagree": 0}}, "r²SCAN against r²SCAN+rVV10": {"on_each_member's_sign": {"agree": 3, "disagree": 0}, "on_each_pair's_order": {"agree": 3, "disagree": 0}, "mean_difference": 44.1, "mean_absolute_difference_as_percent_of_the_mean_size": 24.2, "mean_absolute_difference_in_changes_between_members_as_percent_of_their_mean_size": 1.4}, "PBEsol against r²SCAN+rVV10": {"on_each_member's_sign": {"agree": 3, "disagree": 0}, "on_each_pair's_order": {"agree": 3, "disagree": 0}, "mean_difference": -71.2, "mean_absolute_difference_as_percent_of_the_mean_size": 39.1, "mean_absolute_difference_in_changes_between_members_as_percent_of_their_mean_size": 11.3}, "LDA against r²SCAN+rVV10": {"on_each_member's_sign": {"agree": 3, "disagree": 0}, "on_each_pair's_order": {"agree": 3, "disagree": 0}, "mean_difference": -89.1, "mean_absolute_difference_as_percent_of_the_mean_size": 48.9, "mean_absolute_difference_in_changes_between_members_as_percent_of_their_mean_size": 9.5}, "HSE06 against r²SCAN+rVV10": {"on_each_member's_sign": {"agree": 3, "disagree": 0}, "on_each_pair's_order": {"agree": 3, "disagree": 0}, "mean_difference": -0.567, "mean_absolute_difference_as_percent_of_the_mean_size": 3.5, "mean_absolute_difference_in_changes_between_members_as_percent_of_their_mean_size": 4.7}}}, {"quantity": "the wurtzite phase's gap, in eV", "methods_and_checks": ["DFT, from structures that the learned potential PET-MAD proposed. Each semilocal functional has its own relaxations, and any other method is a single point on those of r²SCAN+rVV10. The gap counts a defect's level. The nearest checks against measurements follow. The HSE06 gap, against AlScN, AlBN, AlYN and ZnMgO films: 12% off on 13 values (mark 10%); the changes are 39% off; 7 of 8 go the right way. This missed our marks."], "members": [{"member": "n = 0 (Al48N48)", "r²SCAN+rVV10": 4.89, "r²SCAN": 4.9, "PBEsol": 4.11, "LDA": 4.42, "HSE06": 5.63, "G₀W₀@r²SCAN": 6.42}, {"member": "n = 6 (Al36Mg6Hf6N48)", "r²SCAN+rVV10": 2.89, "r²SCAN": 2.91, "PBEsol": 2.47, "LDA": 2.46, "HSE06": 3.68}, {"member": "n = 12 (Al24Mg12Hf12N48)", "r²SCAN+rVV10": 1.62, "r²SCAN": 1.64, "PBEsol": 1.33, "LDA": 1.31, "HSE06": 2.36}], "agreement": {"margin": 0.03, "all methods": {"on_each_member's_sign": {"agree": 3, "disagree": 0}, "on_each_pair's_order": {"agree": 3, "disagree": 0}}, "r²SCAN against r²SCAN+rVV10": {"on_each_member's_sign": {"agree": 3, "disagree": 0}, "on_each_pair's_order": {"agree": 3, "disagree": 0}, "mean_difference": 0.0167, "mean_absolute_difference_as_percent_of_the_mean_size": 0.5, "mean_absolute_difference_in_changes_between_members_as_percent_of_their_mean_size": 0.3}, "PBEsol against r²SCAN+rVV10": {"on_each_member's_sign": {"agree": 3, "disagree": 0}, "on_each_pair's_order": {"agree": 3, "disagree": 0}, "mean_difference": -0.497, "mean_absolute_difference_as_percent_of_the_mean_size": 15.9, "mean_absolute_difference_in_changes_between_members_as_percent_of_their_mean_size": 15.0}, "LDA against r²SCAN+rVV10": {"on_each_member's_sign": {"agree": 3, "disagree": 0}, "on_each_pair's_order": {"agree": 3, "disagree": 0}, "mean_difference": -0.403, "mean_absolute_difference_as_percent_of_the_mean_size": 12.9, "mean_absolute_difference_in_changes_between_members_as_percent_of_their_mean_size": 4.9}, "HSE06 against r²SCAN+rVV10": {"on_each_member's_sign": {"agree": 3, "disagree": 0}, "on_each_pair's_order": {"agree": 3, "disagree": 0}, "mean_difference": 0.757, "mean_absolute_difference_as_percent_of_the_mean_size": 24.1, "mean_absolute_difference_in_changes_between_members_as_percent_of_their_mean_size": 1.5}}}, {"quantity": "the barrier to uniform reversal by the layered hexagonal structure, in meV per formula unit", "methods_and_checks": ["DFT, from structures that the learned potential PET-MAD proposed. Each semilocal functional has its own relaxations, and any other method is a single point on those of r²SCAN+rVV10. A barrier is its top over the starting state, so it leaves out the larger climb from any lower structure on the way. Barriers have no measured values. The nearest checks against measurements follow, for r²SCAN+rVV10. The steepest slope of a uniform reversal's energy against its polarisation, in stress-free cells, against alloy films' coercive fields: 4.0 times as large on 9 values (mark 50%). This missed our marks. In clamped AlScN it's 6 times. Films switch by nuclei and moving walls. That slope's relative changes, against those of coercive fields: the changes are 39% off; 12 of 14 go the right way. This met our marks."], "members": [{"member": "n = 0 (Al48N48)", "r²SCAN+rVV10": 226.2, "r²SCAN": 234.8, "PBEsol": 194.5, "LDA": 194.1, "HSE06": 223.6, "RPA@r²SCAN": 243.0}, {"member": "n = 6 (Al36Mg6Hf6N48)", "r²SCAN+rVV10": 142.5, "r²SCAN": 151.8, "PBEsol": 113.7, "LDA": 110.7, "HSE06": 139.9}, {"member": "n = 12 (Al24Mg12Hf12N48)", "r²SCAN+rVV10": 48.4, "r²SCAN": 58.8, "PBEsol": 33.1, "LDA": 28.2, "HSE06": 44.2}], "agreement": {"margin": 2.0, "all methods": {"on_each_member's_sign": {"agree": 3, "disagree": 0}, "on_each_pair's_order": {"agree": 3, "disagree": 0}}, "r²SCAN against r²SCAN+rVV10": {"on_each_member's_sign": {"agree": 3, "disagree": 0}, "on_each_pair's_order": {"agree": 3, "disagree": 0}, "mean_difference": 9.43, "mean_absolute_difference_as_percent_of_the_mean_size": 6.8, "mean_absolute_difference_in_changes_between_members_as_percent_of_their_mean_size": 1.0}, "PBEsol against r²SCAN+rVV10": {"on_each_member's_sign": {"agree": 3, "disagree": 0}, "on_each_pair's_order": {"agree": 3, "disagree": 0}, "mean_difference": -25.3, "mean_absolute_difference_as_percent_of_the_mean_size": 18.2, "mean_absolute_difference_in_changes_between_members_as_percent_of_their_mean_size": 9.2}, "LDA against r²SCAN+rVV10": {"on_each_member's_sign": {"agree": 3, "disagree": 0}, "on_each_pair's_order": {"agree": 3, "disagree": 0}, "mean_difference": -28.0, "mean_absolute_difference_as_percent_of_the_mean_size": 20.2, "mean_absolute_difference_in_changes_between_members_as_percent_of_their_mean_size": 6.7}, "HSE06 against r²SCAN+rVV10": {"on_each_member's_sign": {"agree": 3, "disagree": 0}, "on_each_pair's_order": {"agree": 3, "disagree": 0}, "mean_difference": -3.13, "mean_absolute_difference_as_percent_of_the_mean_size": 2.3, "mean_absolute_difference_in_changes_between_members_as_percent_of_their_mean_size": 0.9}}}, {"quantity": "the barrier on the lowest free path found, in meV per formula unit", "methods_and_checks": ["DFT, from structures that the learned potential PET-MAD proposed. Each semilocal functional has its own relaxations, and any other method is a single point on those of r²SCAN+rVV10. A barrier is its top over the starting state, so it leaves out the larger climb from any lower structure on the way. On a free path the rows of atoms needn't reverse in step, so its barrier depends on the cell's size. The main method is r²SCAN+rVV10. The other methods have only the saddle that is highest in the main one. Barriers have no measured values. The nearest checks against measurements follow, for r²SCAN+rVV10. The steepest slope of a uniform reversal's energy against its polarisation, in stress-free cells, against alloy films' coercive fields: 4.0 times as large on 9 values (mark 50%). This missed our marks. In clamped AlScN it's 6 times. Films switch by nuclei and moving walls. That slope's relative changes, against those of coercive fields: the changes are 39% off; 12 of 14 go the right way. This met our marks."], "members": [{"member": "n = 0 (Al48N48)", "r²SCAN+rVV10": 95.0, "r²SCAN": 91.4, "PBEsol": 92.5, "LDA": 96.0, "HSE06": 92.0}, {"member": "n = 6 (Al36Mg6Hf6N48)", "r²SCAN+rVV10": 76.3, "r²SCAN": 72.9, "PBEsol": 73.8, "LDA": 76.6, "HSE06": 72.2}, {"member": "n = 12 (Al24Mg12Hf12N48)", "r²SCAN+rVV10": 37.4, "r²SCAN": 44.6, "PBEsol": 25.5, "LDA": 21.0, "HSE06": 34.2}], "agreement": {"margin": 2.0, "all methods": {"on_each_member's_sign": {"agree": 3, "disagree": 0}, "on_each_pair's_order": {"agree": 3, "disagree": 0}}, "r²SCAN against r²SCAN+rVV10": {"on_each_member's_sign": {"agree": 3, "disagree": 0}, "on_each_pair's_order": {"agree": 3, "disagree": 0}, "mean_difference": 0.0667, "mean_absolute_difference_as_percent_of_the_mean_size": 6.8, "mean_absolute_difference_in_changes_between_members_as_percent_of_their_mean_size": 18.7}, "PBEsol against r²SCAN+rVV10": {"on_each_member's_sign": {"agree": 3, "disagree": 0}, "on_each_pair's_order": {"agree": 3, "disagree": 0}, "mean_difference": -5.63, "mean_absolute_difference_as_percent_of_the_mean_size": 8.1, "mean_absolute_difference_in_changes_between_members_as_percent_of_their_mean_size": 16.3}, "LDA against r²SCAN+rVV10": {"on_each_member's_sign": {"agree": 3, "disagree": 0}, "on_each_pair's_order": {"agree": 3, "disagree": 0}, "mean_difference": -5.03, "mean_absolute_difference_as_percent_of_the_mean_size": 8.5, "mean_absolute_difference_in_changes_between_members_as_percent_of_their_mean_size": 30.2}, "HSE06 against r²SCAN+rVV10": {"on_each_member's_sign": {"agree": 3, "disagree": 0}, "on_each_pair's_order": {"agree": 3, "disagree": 0}, "mean_difference": -3.43, "mean_absolute_difference_as_percent_of_the_mean_size": 4.9, "mean_absolute_difference_in_changes_between_members_as_percent_of_their_mean_size": 1.9}}}, {"quantity": "the polarisation that reverses by the layered hexagonal structure, in μC/cm²", "methods_and_checks": ["DFT, from structures that the learned potential PET-MAD proposed. Each semilocal functional has its own relaxations, and any other method is a single point on those of r²SCAN+rVV10. The nearest checks against measurements follow, for r²SCAN+rVV10. The polarisation, against the remanent one of AlScN, AlBN, AlYN, AlGdN, GaScN and ZnMgO films: 7% off on 15 values (mark 10%); the changes are 37% off; 6 of 6 go the right way. This met our marks."], "members": [{"member": "n = 0 (Al48N48)", "r²SCAN+rVV10": 135.0, "r²SCAN": 134.7, "PBEsol": 133.8, "LDA": 136.0}, {"member": "n = 6 (Al36Mg6Hf6N48)", "r²SCAN+rVV10": 124.0, "r²SCAN": 123.8, "PBEsol": 122.8, "LDA": 124.6}, {"member": "n = 12 (Al24Mg12Hf12N48)", "r²SCAN+rVV10": 112.6, "r²SCAN": 113.1, "PBEsol": 111.2, "LDA": 112.2}], "agreement": {"margin": 0.3, "all methods": {"on_each_member's_sign": {"agree": 3, "disagree": 0}, "on_each_pair's_order": {"agree": 3, "disagree": 0}}, "r²SCAN against r²SCAN+rVV10": {"on_each_member's_sign": {"agree": 3, "disagree": 0}, "on_each_pair's_order": {"agree": 3, "disagree": 0}, "mean_difference": 0.0, "mean_absolute_difference_as_percent_of_the_mean_size": 0.3, "mean_absolute_difference_in_changes_between_members_as_percent_of_their_mean_size": 3.6}, "PBEsol against r²SCAN+rVV10": {"on_each_member's_sign": {"agree": 3, "disagree": 0}, "on_each_pair's_order": {"agree": 3, "disagree": 0}, "mean_difference": -1.27, "mean_absolute_difference_as_percent_of_the_mean_size": 1.0, "mean_absolute_difference_in_changes_between_members_as_percent_of_their_mean_size": 0.9}, "LDA against r²SCAN+rVV10": {"on_each_member's_sign": {"agree": 3, "disagree": 0}, "on_each_pair's_order": {"agree": 3, "disagree": 0}, "mean_difference": 0.4, "mean_absolute_difference_as_percent_of_the_mean_size": 0.5, "mean_absolute_difference_in_changes_between_members_as_percent_of_their_mean_size": 6.2}}}]}